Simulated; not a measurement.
{"formula": "Y3RhCu2", "space_group": "P-3m1", "property": "orbital make-up of the electronic states", "method": {"name": "r²SCAN, with Löwdin's projections of the states", "program": "our DFT code", "known_error": "In our tests on 61 crystals, our DFT code and VASP agreed within 0.05 eV on a centre and 1 point on a share nine times in ten, but another choice of orbitals often changes a share by 10 to 60% of itself, and typically moves a centre by 0.1 eV, or by 0.3 for an early metal's d and 0.7 for a metal's p."}, "notes": ["Our DFT code projects the states on free atoms' orbitals, made orthogonal by Löwdin's method, and our own script averages over energy, so counts and shares are approximate.", "A shell's centre is the mean energy of the middle 80% of its filled states, over all its element's atoms, and its marks are the means around their 10% and 90% points. Its count includes its share of the bonds, so a formally empty shell has one too.", "Energies are from the Fermi level, and states are counted down to −12 eV, or −17 for Y 4d. A shell may have gaps between its marks, so its centre is a mean and needn't be a level. Weight in a distant band can pull a mark far out, and the centre too.", "Densities of states are of both spins, and are converged to about 5%, except beside narrow peaks and in dips. Those at the Fermi level are averaged over about 0.1 eV, so beside a steep edge they take in its tail.", "The rest of the states lies in shells that aren't named, such as most elements' outer s, or in no orbital, as between the atoms. Most metals' empty p shells aren't projected on, so their neighbours' counts and shares take in part of that weight.", "The d shell of Y is wide enough to take in part of the neighbours' states, so its weight in the filled states and at the Fermi level can be too high."], "structure": {"cell": {"a": 4.868, "c": 5.988}, "sites": [["Y", "1a", 0, 0, 0], ["Y", "2d", "1/3", "2/3", 0.3381], ["Rh", "1b", 0, 0, 0.5], ["Cu", "2d", "1/3", "2/3", 0.8398]], "relaxed_in": "r²SCAN", "starting_structure": "a calculated one from the Alexandria database"}, "values": {"filled_shells": {"Y 4d": {"electrons_per_atom": 2.2, "centre_eV": -2.12, "lower_mark_eV": -3.9, "upper_mark_eV": -0.3}, "Rh 4d": {"electrons_per_atom": 8.4, "centre_eV": -2.39, "lower_mark_eV": -3.4, "upper_mark_eV": -1.6}, "Cu 3d": {"electrons_per_atom": 9.7, "centre_eV": -3.16, "lower_mark_eV": -3.5, "upper_mark_eV": -2.5}}, "states_at_the_fermi_level_per_eV_per_atom": 0.68, "mean_states_per_eV_per_atom_in_ranges_from_the_fermi_level": {"−1.5 to 0 eV": 0.5, "−0.3 to 0 eV": 0.67, "0 to 0.3 eV": 0.6, "0 to 1.5 eV": 0.75}, "shares_at_the_fermi_level_percent": {"Y 4d": 59, "Rh 4d": 7, "Cu 3d": 7, "the rest": 27}, "states_at_the_fermi_level_per_eV_per_atom_of_its_element": {"Y 4d": 0.8, "Rh 4d": 0.29, "Cu 3d": 0.13}}, "ground_state": {"method": "r²SCAN", "program": "our DFT code", "energy_above_hull_meV_per_atom": 23, "magnetic_order": "none"}, "notes_on_the_results": {"notes": ["Within 1.5 eV of the Fermi level the density of states, per eV and atom and averaged over about 0.1 eV, is highest (1.32) at +1.45 eV. Within 1.5 eV of the Fermi level it is lowest (0.28) at −1.20 eV."]}, "run_times": {"this_property": ["Our DFT code, r²SCAN single point with density of states (6 atoms, 486 k-points, 2,816-point k-mesh for the density of states): 14 s on 16 vCPUs (AMD EPYC)."]}}